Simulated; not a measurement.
{"formula": "CuAlTeS", "space_group": "Cc", "property": "self-trapping of a carrier as a small polaron", "of": {"carrier": "electron"}, "method": {"name": "r²SCAN supercell at one k-point, searched from several distortions in PBEsol, with the carrier's self-interaction avoided by taking its energy from an orbital of the distorted, neutral cell and its forces from a run with a twentieth of it, and corrected for the cell's size", "program": "VASP 6.6.1, with our DFT code for the permittivities, and pydefect 0.10.1 for the correction", "known_error": "In 34 cases in oxides and halides, of which only three were free holes, it agreed with measurement on whether a carrier traps itself."}, "notes": ["A starting distortion around a single atom was calculated for Cu and Al, and for no other element.", "The values leave out spin–orbit coupling.", "The remaining notes are on the crystal's structure and ground state.", "r²SCAN puts Cu's and Ag's filled d levels too high, so such a compound's gap is typically 0.6 to 1.1 eV too narrow, and can close."], "structure": {"cell": {"a": 8.003, "b": 8.001, "c": 6.83, "beta": 124.73}, "sites": [["Cu", "4a", 0, 0.1511, 0], ["Al", "4a", 0.0449, 0.3941, 0.4986], ["Te", "4a", 0.148, 0.121, 0.7497], ["S", "4a", 0.15, 0.3788, 0.249]], "relaxed_in": "r²SCAN", "starting_structure": "a calculated one from the Open Quantum Materials Database"}, "values": {"trapping_energy_eV": 0.0}, "ground_state": {"method": "r²SCAN", "program": "our DFT code", "energy_above_hull_meV_per_atom": 45, "magnetic_order": "none"}, "notes_on_the_results": {"notes": ["The supercell has 48 atoms, and its images lie 10.5 Å apart. In that cell, at one mean-value k-point, away from Γ, VASP relaxed three starting distortions with PBEsol, and then with r²SCAN the lowest that stayed localised and the likeliest that didn't. In r²SCAN, at that k-point, the undistorted cell's lowest empty orbital is 40% on Cu, 24% on Te, 21% on Al and 16% on S, counting only what lies within spheres about the atoms, which would miss much of it if it is s-like.", "No self-trapped electron was found. Held on and around one Cu (one with 2 S and 2 Te neighbours), it costs 0.17 eV more than a free electron at the conduction-band bottom, and is on the verge of spreading out. So the trapping energy is given as 0. A large polaron, wider than the cell, isn't ruled out."]}, "run_times": {"this_property": ["Our DFT code, r²SCAN single point (8 atoms, 60 k-points): 6 s on 4 vCPUs (AMD EPYC 9R45).", "Our DFT code, r²SCAN DFPT Γ-point phonons, permittivity and Born charges with their ground state (8 atoms, 80 k-points, 288-point k-mesh for the density and further k-points of its own for the field's response): 86 s on 16 vCPUs (AMD EPYC).", "pydefect, finite-size charge corrections, 2 runs: 2 to 4 s each on 4 vCPUs (AMD EPYC)."]}}